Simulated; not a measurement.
{"formula": "AlPS4", "space_group": "I-4", "property": "effective masses", "method": {"name": "r²SCAN without spin–orbit coupling or phonons, as the bare bands' conductivity masses, averaged over each edge's carriers at 300 K", "program": "The DFT code and BoltzTraP2 26.3.1", "known_error": "In our tests against HSE06 with spin–orbit coupling, r²SCAN's mean masses were 8% off for the electrons of 12 semiconductors and 13% off for the holes of nine, which were mostly too light."}, "notes": ["A carrier's mass is the harmonic mean over directions.", "The distance to the next band is the least at one k-point, among the states within 0.1 eV of the edge.", "Coordinates of k are in the reciprocal axes of the conventional cell.", "The remaining notes are on the crystal's structure and ground state.", "The gap in r²SCAN is typically 20 to 30% too narrow, by our tests."], "structure": {"cell": {"a": 5.605, "c": 8.714}, "sites": [["Al", "2a", 0, 0, 0], ["P", "2c", 0, 0.5, 0.25], ["S", "8g", 0.221, 0.2802, 0.374]], "relaxed_in": "r²SCAN", "starting_structure": "a calculated one from the Open Quantum Materials Database"}, "values": {"electron_mass_mₑ": 0.88, "electron_masses_by_direction_mₑ": {"in the ab plane": 1.2, "along c": 0.57}, "electron_density_of_states_mass_mₑ": 0.92, "effective_density_of_conduction_states_at_300_K_per_cm3": 2.2e+19, "conduction_bottom_at": "zone-boundary point k = (0, 0, 1)", "distance_to_the_next_conduction_band_eV": 1.19, "hole_mass_mₑ": 1.4, "hole_masses_by_direction_mₑ": {"in the ab plane": 1.5, "along c": 1.2}, "hole_density_of_states_mass_mₑ": 3.1, "effective_density_of_valence_states_at_300_K_per_cm3": 1.4e+20, "valence_top_at": "zone-boundary point k = (0.5, 0.5, 0)", "distance_to_the_next_valence_band_eV": 0.34}, "ground_state": {"method": "r²SCAN", "program": "dft", "energy_above_hull_meV_per_atom": 15, "magnetic_order": "none"}, "notes_on_the_results": {"notes": ["The remaining notes are on the crystal's structure and ground state.", "The crystal lies 15 meV per atom above another structure of this formula, one from the Materials Project in space group P-42c."]}, "run_times": {"this_property": ["r²SCAN single point with band energies, 2 runs (6 atoms, 4×4×4 k-mesh): 9 s (bands at 67 k-points) and 15 s (bands at 262 k-points) on 4 vCPUs (Intel Xeon).", "r²SCAN single point with band energies, 3 runs (6 atoms, 4×4×4 k-mesh): from 4 s (bands at 320 k-points) to 7 s (bands at 297 k-points) on 16 vCPUs, summing to 16 s.", "BoltzTraP2, band interpolation and Boltzmann transport (6 atoms, 3 bands, 586 irreducible k-points): 7 s on 4 vCPUs (AMD EPYC).", "Together these used 6.3 vCPU-minutes."]}}